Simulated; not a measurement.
{"material": "amorphous Ta₀.₉La₀.₁O₁.₄₆N₀.₆₃ on GaN", "family": "amorphous insulators on GaN and silicon carbide", "design": {"channel": "GaN", "host": "Ta", "guest": "La", "share": 0.1, "nitrogen": 0.3}, "what": "band alignment of amorphous Ta₀.₉La₀.₁O₁.₄₆N₀.₆₃ on GaN(0001)", "method": "The line-up is the mean of 10 stacks in r²SCAN, and the insulator's edges are the median of 6 vibrating cells in dielectric-dependent PBE0. All were quenched with the learned potential PET-MAD. The channel's edges are HSE06's, with spin–orbit coupling. The code is our DFT code, but for the channel's lattice and spin–orbit shift and the permittivity, which are VASP's. The interfaces are abrupt, with no interlayer. A stack has a gap if r²SCAN gives it over 0.3 eV at its one k-point. The others are averaged in, and the barriers are unsound if they are the majority. The optical permittivity is from r²SCAN in VASP.", "check_against_measurements": {"summary": "Barriers for holes were compared with 18 photoemission values from three groups, mostly of simple oxides on GaN. A change of insulator within one group's values was 0.63 eV off, against 1.03 eV for predicting no change, but among the metal oxides alone it was hardly better than predicting no change. Barriers for electrons failed the same check (1.6 eV off, no better than no change), and oxynitrides, the interface's own dipole and the other properties are unchecked.", "properties": {"barrier for holes": {"bar": "missed, with an error in a change of 0.63 eV, where 0.5 was allowed and predicting no change gives 1.03", "least_change_taken_as_resolved": "0.65 eV"}}, "failed": {"barrier for electrons": "an error in a change of 1.63 eV, against a bar of 0.50 and 1.60 for predicting no change"}}, "known_limit": "Against 12 measured cases on GaN and SiC, ten of this method's conduction edges were within about 0.8 eV, as often high as low. MgO's was about 3 eV too low, and that of an oxide of Al and Ti 1.5 eV too high. So a change in the barrier for electrons between insulators was no better than predicting none.", "caveats": ["By our own rule, a cell is partly crystallised if its cations' strongest Bragg peak is over half a perfect crystal's. Glassy ones have 0.15 to 0.4 of it, and some lie between.", "The hybrid's gaps of these glasses can miss those of real films by about 2 eV either way. Silica's is 9.9 eV against a measured 8.9 (Afanas'ev and Stesmans, 2000), and MgO's barriers on GaN are 2.3 eV for holes and 0.1 for electrons, against a measured 1.2 and 2.8 (Supardan and colleagues, 2019)."], "against_photoemission": "This very pair wasn't compared. In the check's Ta₂O₅ on GaN, the insulator's conduction edge over the channel's valence edge is 0.78 eV above one group's measured value, and the barrier for holes is 0.44 eV above one group's measured value. Nitrogen moves the valence edge, and this design may miss by another amount.", "percent_of_stacks_with_a_gap": 100.0, "channel_gap_ev": 3.154, "values": {"electron_barrier_ev": 0.659, "hole_barrier_ev": 0.161, "insulator_gap_ev": 3.974, "density_g_cm3": 7.737, "optical_permittivity": 5.12}, "standard_errors_of_sampling": {"electron_barrier_ev": 0.093, "hole_barrier_ev": 0.076, "insulator_gap_ev": 0.075, "density_g_cm3": 0.081, "optical_permittivity": 0.112}, "partly_crystallised_but_counted_with_the_rest": {"stacks": "0 of 10", "cells_of_the_glass": "0 of 6"}, "definitions": "The barrier for holes is the channel's valence edge less the insulator's, and that for electrons is the insulator's conduction edge less the channel's. By our own rule, the glass's valence edge passes over one filled level for every 20 anions, which in oxides usually puts it 0.2 to 0.7 eV under the highest, and with nitrogen can put it further. Its conduction edge passes over up to as many empty levels that are spread over fewer than ten atoms.", "run_times": ["r²SCAN and HSE06 on the channel's crystal in our DFT code (4 atoms): 11 s on 16 vCPUs (Intel Xeon).", "melt, quench and vibrations of the glass with PET-MAD, 6 runs (99 atoms): 2,237 to 3,232 s each on 4 vCPUs (AMD EPYC).", "r²SCAN relaxation of the glass in our DFT code, 6 runs (99 atoms): 227 to 2,453 s each on 16 vCPUs (AMD EPYC, Intel Xeon).", "levels of the glass in our DFT code, once with HSE06 and twice with dielectric-dependent PBE0, 6 runs (99 atoms): 303 to 425 s each on 16 vCPUs (Intel Xeon).", "melt and quench of the insulator on the channel with PET-MAD, 10 runs (281 atoms): 1,267 to 1,944 s each on 16 vCPUs (AMD EPYC).", "r²SCAN relaxation of the stack in our DFT code, 10 runs (371 atoms): 346 to 812 s each on 16 vCPUs (AMD EPYC, Intel Xeon)."]}